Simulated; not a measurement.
{"formula": "ScZr2AlC", "space_group": "P4/mmm", "property": "Bader charges", "method": {"name": "r²SCAN, with Bader's analysis of the density", "program": "our DFT code", "known_error": "In our tests on over 100 crystals, our DFT code's and VASP's mean charges of an element differed by 0.01 e in the median, and by about 0.3 e at most, in perchlorates, where our DFT code's match a calculation with all the electrons."}, "notes": ["A Bader charge is not an oxidation state: in a salt it's usually smaller, and in an alloy it also counts how the atoms share the space.", "Our own script averages the atoms' charges, and gives any maximum of the density on a bond between two like atoms of a non-metal or metalloid to those atoms.", "Electrons between the atoms, as in an electride, count as an atom's unless the density has a maximum there."], "values": {"mean_charges_e": {"Sc": 1.49, "Zr": 1.3, "Al": -1.7, "C": -2.39}, "mean_basin_volumes_Å3": {"Sc": 11.4, "Zr": 16.8, "Al": 30.9, "C": 15.6}}, "structure": {"cell": {"a": 4.529, "c": 4.456}, "sites": [["Sc", "1a", 0, 0, 0], ["Zr", "2e", 0, 0.5, 0.5], ["Al", "1c", 0.5, 0.5, 0], ["C", "1b", 0, 0, 0.5]], "relaxed_in": "r²SCAN", "starting_structure": "a calculated one from the Alexandria database"}, "ground_state": {"method": "r²SCAN", "program": "our DFT code", "energy_above_hull_meV_per_atom": 41, "magnetic_order": "none"}, "run_times": {"this_property": ["Our DFT code, r²SCAN single point with Bader charges (5 atoms, 972 k-points): 11 s on 4 vCPUs (AMD EPYC)."]}}